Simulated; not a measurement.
{"formula": "NaCaBrCl2", "space_group": "P2_1/m", "property": "band gap", "method": {"name": "HSE06, without phonons or spin–orbit coupling, but for the values that name the coupling", "program": "dft"}, "notes": ["HSE06's band edges were sought on its k-mesh, at points where the ground state's bands lie at or near their edges, and where its own levels pointed to a narrower gap. So a place that symmetry doesn't fix is usually taken from those bands, and is only rough.", "Coordinates of k are in the reciprocal axes of the conventional cell."], "values": {"band_gap_eV": 5.84, "gap_type": "indirect", "valence_top_at": "near k = (0.32, 0, −0.44)", "conduction_bottom_at": "Γ", "least_direct_gap_eV": 5.89, "least_direct_gap_at": "Γ", "band_gap_with_spin_orbit_eV": 5.79}, "structure": {"cell": {"a": 7.404, "b": 4.471, "c": 8.622, "beta": 93.86}, "sites": [["Na", "2e", 0.1971, 0.25, 0.441], ["Ca", "2e", 0.732, 0.25, 0.0814], ["Br", "2e", 0.1403, 0.25, 0.118], ["Cl", "2e", 0.4667, 0.25, 0.8338], ["Cl", "2e", 0.8097, 0.25, 0.4017]], "relaxed_in": "r²SCAN+rVV10", "starting_structure": "a calculated one from the Alexandria database"}, "ground_state": {"method": "r²SCAN+rVV10", "program": "dft", "energy_above_hull_meV_per_atom": 85, "band_gap_eV": 5.15, "magnetic_order": "none"}, "notes_on_the_results": {"notes": ["The gap with spin–orbit coupling is HSE06's, less the 0.05 eV that the coupling takes from the gap in r²SCAN on this structure."], "on_the_method": {"known_error": "In our tests on ten ionic halides to which it gave 4 to 6 eV, HSE06 was 1.1 to 2.6 eV narrower than the measured band gap."}}, "run_times": {"this_property": ["HSE06 single point with band energies (10 atoms, 30 k-points, bands at 7 k-points): 14 s on 16 vCPUs (Intel Xeon).", "r²SCAN single point, 2 runs (10 atoms): 11 s (36 k-points) and 23 s (144 k-points) on 4 vCPUs (Intel Xeon).", "r²SCAN single point with band energies (10 atoms, 36 k-points, bands at 97 k-points): 6 s on 16 vCPUs (Intel Xeon).", "r²SCAN single point with band energies, 2 runs (10 atoms, 36 k-points): 8 s (bands at 11 k-points) and 10 s (bands at 16 k-points) on 4 vCPUs (Intel Xeon).", "r²SCAN+SOC single point with band energies (10 atoms, 36 k-points, with a search for the band edges over many further k-points): 10 s on 16 vCPUs (Intel Xeon).", "Together these used 11 vCPU-minutes.", "Of these, the runs added for a study of the band edges with spin–orbit coupling (methods run: r²SCAN, r²SCAN+SOC) used 7.7 vCPU-minutes.", "A calculation may also rest on runs that weren't added for it."]}}